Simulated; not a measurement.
{"formula": "MgZnS2", "space_group": "Cm", "property": "Raman spectrum", "method": {"name": "harmonic modes at Γ, from force constants, Born charges and Raman tensors by perturbation theory in r²SCAN, with Placzek's formula for a powder's areas at 532 nm and 300 K, off resonance", "program": "The DFT code, with our own scripts for the modes, their symmetries and their areas", "known_error": "In our tests on 40 insulators, half of 110 measured Raman lines were met within 1.4%, and nine in ten within 7%; the line of largest area was the one that is measured strongest in 8 of 10 crystals (whose spectra we took from memory), and no efficiency was set against a measured one."}, "notes": ["Strongest means of largest area. Widths aren't calculated, and a narrow line may stand taller.", "Only a few kinds of bond are examined in naming a mode's motion, so it may also stretch others.", "Stability away from Γ wasn't calculated.", "The remaining notes are on the crystal's structure and ground state.", "The gap in r²SCAN is typically 20 to 30% too narrow, by our tests."], "caution": "Some of these results are doubtful; see the notes after them.", "structure": {"cell": {"a": 12.955, "b": 3.899, "c": 6.781, "beta": 99.9}, "sites": [["Mg", "2a", 0, 0, 0], ["Mg", "2a", 0.2462, 0, 0.7398], ["Zn", "2a", 0.4947, 0, 0.4924], ["Zn", "2a", 0.7485, 0, 0.249], ["S", "2a", 0.1913, 0, 0.0678], ["S", "2a", 0.4372, 0, 0.8008], ["S", "2a", 0.6784, 0, 0.5451], ["S", "2a", 0.9322, 0, 0.3161]], "relaxed_in": "r²SCAN", "starting_structure": "a calculated one from the Alexandria database"}, "values": {"lines_allowed_by_symmetry": 21, "strongest_line_cm-1": 99, "strongest_line_percent_of_area": 20, "strongest_line_efficiency_1e-9_per_cm_per_sr": 11, "total_efficiency_1e-9_per_cm_per_sr": 56, "lines": [{"frequency_cm-1": 74, "symmetry": "A″", "area_percent_of_strongest": 12, "kinetic_energy_and_motion": "Zn 64%, S 29%"}, {"frequency_cm-1": 77, "symmetry": "A′", "area_percent_of_strongest": 3, "kinetic_energy_and_motion": "Zn 52%, S 34%"}, {"frequency_cm-1": 99, "symmetry": "A″", "area_percent_of_strongest": 100, "kinetic_energy_and_motion": "S 39%, Zn 31%, Mg 30%"}, {"frequency_cm-1": 103, "symmetry": "A″", "area_percent_of_strongest": 72, "kinetic_energy_and_motion": "S 45%, Mg 38%, Zn 17%"}, {"frequency_cm-1": 126, "symmetry": "A′", "area_percent_of_strongest": 55, "kinetic_energy_and_motion": "Zn 64%, S 22%"}, {"frequency_cm-1": 129, "symmetry": "A′", "area_percent_of_strongest": 85, "kinetic_energy_and_motion": "Zn 36%, S 34%, Mg 30%"}, {"frequency_cm-1": 210, "symmetry": "A′", "area_percent_of_strongest": 24, "kinetic_energy_and_motion": "Zn 55%, S 28%, Mg 16%"}, {"frequency_cm-1": 219, "symmetry": "A′", "area_percent_of_strongest": 17, "kinetic_energy_and_motion": "Zn 41%, S 39%, Mg 21%"}, {"frequency_cm-1": 249, "symmetry": "A′", "area_percent_of_strongest": 15, "kinetic_energy_and_motion": "S 47%, Mg 28%, Zn 25%"}, {"frequency_cm-1": 266, "symmetry": "A″", "area_percent_of_strongest": 5, "kinetic_energy_and_motion": "S 74%, Zn 25%; stretches Zn–S"}, {"frequency_cm-1": 276, "symmetry": "A″", "area_percent_of_strongest": 18, "kinetic_energy_and_motion": "S 79%, Zn 21%; stretches Zn–S"}, {"frequency_cm-1": 281, "symmetry": "A′", "area_percent_of_strongest": 5, "kinetic_energy_and_motion": "S 79%, Zn 17%; stretches Zn–S"}, {"frequency_cm-1": 294, "symmetry": "A′", "area_percent_of_strongest": 6, "kinetic_energy_and_motion": "S 79%; stretches Zn–S"}, {"frequency_cm-1": 301, "symmetry": "A′", "area_percent_of_strongest": 10, "kinetic_energy_and_motion": "S 83%; stretches Zn–S"}, {"frequency_cm-1": 319, "symmetry": "A′", "area_percent_of_strongest": 13, "kinetic_energy_and_motion": "S 93%; stretches Zn–S"}, {"frequency_cm-1": 342, "symmetry": "A′", "area_percent_of_strongest": 11, "kinetic_energy_and_motion": "Mg 58%, S 42%; stretches Mg–S"}, {"frequency_cm-1": 345, "symmetry": "A′", "area_percent_of_strongest": 5, "kinetic_energy_and_motion": "Mg 51%, S 49%; stretches Mg–S"}, {"frequency_cm-1": 347, "symmetry": "A″", "area_percent_of_strongest": 13, "kinetic_energy_and_motion": "Mg 54%, S 46%; stretches Mg–S"}, {"frequency_cm-1": 351, "symmetry": "A″", "area_percent_of_strongest": 10, "kinetic_energy_and_motion": "Mg 53%, S 47%; stretches Mg–S"}, {"frequency_cm-1": 358, "symmetry": "A′", "area_percent_of_strongest": 11, "kinetic_energy_and_motion": "Mg 54%, S 45%; stretches Mg–S"}, {"frequency_cm-1": 360, "symmetry": "A′", "area_percent_of_strongest": 17, "kinetic_energy_and_motion": "Mg 57%, S 43%; stretches Mg–S"}], "optical_modes_by_where_symmetry_allows_them": {"Raman and infrared": "14A′ + 7A″"}, "mean_electronic_permittivity": 4.52}, "ground_state": {"method": "r²SCAN", "program": "dft", "energy_above_hull_meV_per_atom": 28, "magnetic_order": "none"}, "notes_on_the_results": {"notes": ["The line at 129 cm⁻¹ is 85% as strong as the strongest, so a small error could make them change places.", "In the vibration at 99 cm⁻¹, with the largest move of an atom taken as 0.1 Å, the first-order changes of length include −0.02 to +0.02 Å for Zn–S (2.34 to 2.36 Å long).", "For the three strongest lines, the sites with at least 15% of the kinetic energy are: S2 (32%), Mg1 (28%) and Zn1 (28%) in the A″ line at 99 cm⁻¹; Zn2 (22%), S2 (18%) and Mg2 (17%) in the A′ line at 129 cm⁻¹; S3 (37%), Mg2 (34%) and Zn2 (17%) in the A″ line at 103 cm⁻¹. An element's sites are numbered in the structure's order.", "Polar modes are given at their transverse frequencies, with only the Raman area that is scattered within about 15 cm⁻¹ of those. Their longitudinal and oblique waves scatter at other frequencies, up to 418 cm⁻¹, and are left out of the lines, the total and the shares."]}, "run_times": {"this_property": ["r²SCAN DFPT Γ-point phonons, permittivity and Born charges with their ground state (8 atoms, 60 k-points, further k-points of its own for the field's response): 33 s on 16 vCPUs (Intel Xeon).", "r²SCAN DFPT Raman tensors and χ⁽²⁾ with their ground state (8 atoms, 16 k-points, 128-point k-mesh for the density and further k-points of its own for the field's response): 2.0 min on 16 vCPUs (Intel Xeon).", "Together these used 41 vCPU-minutes."]}}